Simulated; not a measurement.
{"formula": "SrFeO2", "space_group": "P4/mmm", "property": "electric field gradients and quadrupole couplings", "method": {"name": "r²SCAN+U (U = 2.5 eV on Fe)", "program": "dft", "known_error": "In our tests on 74 crystals, none a known magnet or with a U, 83 quadrupole couplings lay typically 10% from the measured ones, but small ones can be far off, and in four salts with nearly degenerate d orbitals Fe's Mössbauer splittings were mostly 1.6 to 3 times too large."}, "notes": ["The gradients are for atoms at rest. Vzz is the tensor's principal value of largest size. A coupling is the size of eQVzz/h, for the isotope's tabulated quadrupole moment Q (Stone, IAEA, INDC(NDS)-0833, 2021).", "The gradients are those of the magnetic state, whose order, uneven filling of the orbitals or slight distortion can give a site a gradient or an asymmetry that the structure's symmetry forbids. Where it makes a site's atoms differ, the largest is given. An NQR line leaves out the hyperfine field of that order, which would split it.", "The remaining notes are on the crystal's structure and ground state.", "In our tests on oxides, the gap in r²SCAN with a U missed measured ones by 0.5 eV on average, and was about as often too wide as too narrow.", "r²SCAN+U can choose the wrong magnetic order, or give one to a crystal that really has none."], "caution": "Some of these results are doubtful; see the notes after them.", "structure": {"cell": {"a": 4.006, "c": 3.456}, "sites": [["Sr", "1a", 0, 0, 0], ["Fe", "1d", 0.5, 0.5, 0.5], ["O", "2e", 0, 0.5, 0.5]], "relaxed_in": "r²SCAN+U (U = 2.5 eV on Fe)", "starting_structure": "a measured one from the Crystallography Open Database"}, "values": {"sites": {"Sr": {"Vzz_1e21_V_per_m2": -4.03, "asymmetry": 0.0, "isotope": "87Sr", "quadrupole_coupling_size_MHz": 29.7, "highest_NQR_line_MHz": 4.96}, "Fe": {"Vzz_1e21_V_per_m2": 3.92, "asymmetry": 0.0}, "O": {"Vzz_1e21_V_per_m2": -5.35, "asymmetry": 0.81, "Vzz_axis": "at right angles to c", "isotope": "17O", "quadrupole_coupling_size_MHz": 3.31, "highest_NQR_line_MHz": 0.905}}}, "ground_state": {"method": "r²SCAN+U", "program": "dft", "energy_above_hull_meV_per_atom": 26, "magnetic_order": "antiferromagnetic"}, "notes_on_the_results": {"notes": ["By Löwdin's projections, O's p orbital along the axis of Vzz holds 1.76 electrons, and the two across it 1.68 each on average. These counts move charge from anions to cations, so they compare only between sites with like neighbours, and to about 0.03 electron. In our tests an imbalance of under 0.2 electron followed the gradient poorly.", "Where the asymmetry is near 1, Vzz's sign and axis say little.", "The remaining notes are on the crystal's structure and ground state.", "The lowest calculated mixture of competing phases rests on the fitted energy of Fe, with which that metal's compounds are usually off by 0.1 eV for each of its atoms, and seldom by over 0.3. Alloys and other metal-rich compounds of Fe are left out in r²SCAN+U, and one of them might lower the mixture.", "The electrons with a U may settle in several states, and this is the lowest that a search found in this cell."]}, "run_times": {"this_property": ["r²SCAN+U single point with electric field gradients (8 atoms, 7×7×7 k-mesh, spin-polarised): 12 s on 4 vCPUs (AMD EPYC).", "r²SCAN+U single point (8 atoms, 7×7×7 k-mesh, spin-polarised): 33 s on 4 vCPUs (Intel Xeon).", "Together these used 3.0 vCPU-minutes."]}}